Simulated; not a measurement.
{"formula": "SrMg2FeH8", "space_group": "P-3m1", "property": "Bader charges", "method": {"name": "r²SCAN, with Bader's analysis of the density", "program": "our DFT code", "known_error": "In our tests on over 100 crystals, our DFT code's and VASP's mean charges of an element differed by 0.01 e in the median, and by about 0.3 e at most, in perchlorates, where our DFT code's match a calculation with all the electrons."}, "notes": ["Sites are numbered by element in the order of the structure's list, and are given only where an element's atoms differ by 0.05 e or more.", "A Bader charge is not an oxidation state: in a salt it's usually smaller, and in an alloy it also counts how the atoms share the space.", "Our own script averages the atoms' charges, and gives any maximum of the density on a bond between two like atoms of a non-metal or metalloid to those atoms.", "The remaining notes are on the crystal's structure and ground state.", "The gap in r²SCAN is typically 20 to 30% too narrow, by our tests."], "structure": {"cell": {"a": 4.468, "c": 6.539}, "sites": [["Sr", "1a", 0, 0, 0], ["Mg", "2d", "1/3", "2/3", 0.3791], ["Fe", "1b", 0, 0, 0.5], ["H", "2d", "1/3", "2/3", 0.0882], ["H", "6i", 0.1611, 0.8389, 0.643]], "relaxed_in": "r²SCAN", "starting_structure": "a calculated one from the Materials Project"}, "values": {"mean_charges_e": {"Sr": 1.55, "Mg": 1.68, "Fe": 0.11, "H": -0.63}, "charges_of_unlike_sites_e": {"H1": -0.79, "H2": -0.57}, "mean_basin_volumes_Å3": {"Sr": 18.5, "Mg": 5.4, "Fe": 11.4, "H": 9.0}}, "ground_state": {"method": "r²SCAN", "program": "our DFT code", "energy_above_hull_meV_per_atom": 0, "magnetic_order": "none"}, "run_times": {"this_property": ["Our DFT code, r²SCAN single point with Bader charges (12 atoms, 450 k-points): 15 s on 4 vCPUs (AMD EPYC)."]}}